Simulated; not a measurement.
{"formula": "Ba2MgFeO6", "space_group": "Fm-3m", "property": "Bader charges", "method": {"name": "r²SCAN+U (U = 2.5 eV on Fe), with Bader's analysis of the density", "program": "our DFT code", "known_error": "In our tests on over 100 crystals, our DFT code's and VASP's mean charges of an element differed by 0.01 e in the median, and by about 0.3 e at most, in perchlorates, where our DFT code's match a calculation with all the electrons."}, "notes": ["A Bader charge is not an oxidation state: in a salt it's usually smaller, and in an alloy it also counts how the atoms share the space.", "Our own script averages the atoms' charges, and gives any maximum of the density on a bond between two like atoms of a non-metal or metalloid to those atoms.", "Electrons between the atoms, as in an electride, count as an atom's unless the density has a maximum there.", "The remaining notes are on the crystal's structure and ground state.", "r²SCAN+U can choose the wrong magnetic order, or give one to a crystal that really has none."], "caution": "The crystal's structure or ground state is in some doubt; see the notes after the results.", "structure": {"cell": {"a": 7.975}, "sites": [["Ba", "8c", 0.25, 0.25, 0.25], ["Mg", "4a", 0, 0, 0], ["Fe", "4b", 0.5, 0.5, 0.5], ["O", "24e", 0.2655, 0, 0]], "relaxed_in": "r²SCAN+U (U = 2.5 eV on Fe)", "starting_structure": "a calculated one from the Alexandria database"}, "values": {"mean_charges_e": {"Ba": 1.58, "Mg": 1.77, "Fe": 1.99, "O": -1.15}, "mean_basin_volumes_Å3": {"Ba": 20.4, "Mg": 4.7, "Fe": 6.2, "O": 12.5}}, "ground_state": {"method": "r²SCAN+U", "program": "our DFT code", "energy_above_hull_meV_per_atom": 100, "magnetic_order": "ferromagnetic"}, "notes_on_the_results": {"notes": ["The remaining notes are on the crystal's structure and ground state.", "The Fe ions lie on a symmetry axis and, by a rough count from the net moment, may have their d level partly filled. Uniform strains that split it led to no clearly lower state, but no run started from a Jahn–Teller distortion that alternates from ion to ion. So r²SCAN+U could have missed a gap that needs such a distortion, or an order of the orbitals or charges.", "The crystal comes out as a metal with its U, which suits insulators: a U favours moments, and an order of charges or orbitals that would open a gap can be missed."]}, "run_times": {"this_property": ["Our DFT code, r²SCAN+U single point with Bader charges (10 atoms, 1,024 k-points, spin-polarised): 35 s on 4 vCPUs (AMD EPYC)."]}}